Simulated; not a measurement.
{"formula": "Ru2Rh4Pd", "space_group": "R-3m", "property": "band gap", "method": {"name": "HSE06, without phonons or spin–orbit coupling", "program": "dft", "known_error": "In our tests HSE06 closed several narrow gaps, of up to 0.3 eV, and an optical one of 0.75 eV. A zero can also be false where the real crystal has a lower symmetry."}, "structure": {"cell": {"a": 2.691, "c": 46.276}, "sites": [["Ru", "6c", 0, 0, 0.4289], ["Rh", "6c", 0, 0, 0.1422], ["Rh", "6c", 0, 0, 0.2836], ["Pd", "3a", 0, 0, 0]], "relaxed_in": "r²SCAN", "starting_structure": "a calculated one from the Alexandria database"}, "values": {"band_gap_eV": 0.0}, "ground_state": {"method": "r²SCAN", "program": "dft", "energy_above_hull_meV_per_atom": 28, "band_gap_eV": 0.0, "magnetic_order": "none"}, "run_times": {"this_property": ["HSE06 single point with band energies (7 atoms, 196 k-points, bands at 8 k-points): 31 s on 16 vCPUs (AMD EPYC)."]}}